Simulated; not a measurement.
{"formula": "Bi2Se3", "space_group": "Pnma", "property": "point defect", "of": {"defect": "Br on Se's site", "site": ["Se", "4c", 0.2161, 0.25, 0.3027]}, "method": {"name": "HSE06 supercell at one k-point, with the atoms held where r²SCAN+rVV10 left them after a search in PBEsol, and corrected for its size", "program": "VASP 6.6.1, with our DFT code for the band gap and the permittivities, and pydefect 0.10.1 for the correction", "known_error": "Twenty donors' levels were 0.13 eV from measured ones on average, but the eight deeper than 0.1 eV were 0.3 off and the worst 1.2."}, "notes": ["Only the nearest neighbours are listed, so longer bonds may be left out.", "A shallow level's depth isn't the hybrid's own, since the model takes its mass and permittivity from the study in r²SCAN.", "The remaining notes are on the crystal's structure and ground state.", "A real form can lie above another if it is made at high pressure or temperature. DFT can also misrank two forms, as r²SCAN puts rutile above anatase, and hcp Co above bcc.", "Without spin–orbit coupling, the gap in r²SCAN+rVV10 of a compound of Pb, Bi or Po can be far wider than the real one, as it is in PbTe and Bi₂Te₃.", "With spin–orbit coupling a gap in r²SCAN+rVV10 is usually too narrow, so it needn't be nearer the real one than the gap without."], "caution": "Some of these results are doubtful; see the notes after them.", "structure": {"cell": {"a": 11.963, "b": 4.121, "c": 11.541}, "sites": [["Bi", "4c", 0.0147, 0.25, 0.171], ["Bi", "4c", 0.3449, 0.25, 0.9614], ["Se", "4c", 0.0534, 0.25, 0.633], ["Se", "4c", 0.2161, 0.25, 0.3027], ["Se", "4c", 0.3745, 0.25, 0.5531]], "relaxed_in": "r²SCAN+rVV10", "starting_structure": "a measured one from the Crystallography Open Database"}, "values": {"host_band_gap_eV": 1.53, "stable_charges": [1, 0], "further_charges_may_be_stable": true, "transition_levels": [{"charges": "+1/0", "above_valence_band_eV": 1.53, "below_conduction_band_eV": 0.0, "kind": "shallow donor"}]}, "ground_state": {"method": "r²SCAN+rVV10", "program": "our DFT code", "energy_above_hull_meV_per_atom": 11, "magnetic_order": "none"}, "notes_on_the_results": {"notes": ["Charges from +1 to −1 were calculated, in a supercell of 60 atoms whose images lie 11.5 Å apart. There, at one mean-value k-point, away from Γ, VASP relaxed eleven defect structures with PBEsol, and then, with r²SCAN+rVV10, the best at each charge that the defect held. A relaxation stops, often at its first step in the second functional, once it is predicted to gain under 4 meV more in the first or 8 meV in the second, and that gain is counted. One that runs out of steps may have up to 50 meV left. The size correction (after Kumagai and Oba) uses a static permittivity of 19 to 109 by axis. Of three sites it is on the one that is lowest at a charge of +1, by 0.06 and 0.20 eV in PBEsol. Its other charges were started only there, and on another site its levels may differ.", "VASP then ran HSE06 on two of the defect's structures and on the perfect cell, with the atoms held. Those are the states that were stable in r²SCAN or might become so, and the hybrid hasn't tested any other charge. The valence-band top is the perfect cell's highest level, moved by r²SCAN's step from its k-point to the true top, and the gap of 1.5 eV is HSE06's by our DFT code. These values leave out spin–orbit coupling, which narrows the ground state's gap by 0.48 eV.", "The study in r²SCAN has these doubts. At a charge of −1, but for the move of the conduction-band bottom to HSE06's, electrons are bound hardly more deeply than in the perfect crystal, if at all, and may lie on the host. So that charge isn't counted. Whether a charge more negative than +1 is stable isn't known, since that turns on an energy that this method can't give. The hybrid ran only on its structures, so a level beside a charge of −1 isn't settled here either.", "As the Fermi level rises through the gap, the defect's charge goes from +1 to 0. (+1/0) is shallow: no deeper state of its electron was found, and a hydrogen-like model with a calculated band mass of 0.41 free-electron masses binds it by under 0.01 eV. No negative state was found to be stable in the gap (though the crossing (+1/−1) lies only 0.02 eV inside the conduction band).", "Counting from the valence-band top, the study from r²SCAN+rVV10's energies, in the same gap, has (+1/−1) at 1.46 eV. Not all of that study's levels are settled.", "At a charge of +1, it has 4 Bi at 3.04 to 3.67 Å and 3 Se at 3.48 to 3.69 Å, where Se had 4 Bi at 2.85 to 3.59 Å and 3 Se at 3.46 to 3.70 Å.", "At a charge of −1 the extra electrons spread widely from each of the search's usual starting structures that settled in PBEsol, whose conduction band lies too low. So four distorted starting structures were relaxed again at a k-point where that band lies 0.31 eV higher. The lowest structure that kept those electrons localised was relaxed in r²SCAN+rVV10 at the usual k-point, and kept them there too.", "The remaining notes are on the crystal's structure and ground state.", "The crystal lies 11 meV per atom above another structure of this formula, a measured one (COD 9011965) in space group R-3m.", "The ground state's band edges weren't searched for again with spin–orbit coupling, so its gap with that may be too wide."]}, "run_times": {"this_property": ["Our DFT code, r²SCAN single point (20 atoms, 20 k-points): 21 s on 4 vCPUs (AMD EPYC).", "Our DFT code, r²SCAN single point (20 atoms, 84 k-points): 16 s on 16 vCPUs (AMD EPYC).", "Our DFT code, r²SCAN single point with band energies, 4 runs (20 atoms, 20 k-points): from 13 s (bands at 22 k-points) to 20 s (bands at 55 k-points) on 16 vCPUs (AMD EPYC), summing to 68 s.", "Our DFT code, r²SCAN single point with band energies (20 atoms, 32 k-points, bands at 4 k-points): 22 s on 4 vCPUs (AMD EPYC).", "Our DFT code, HSE06 single point with band energies (20 atoms, 32 k-points, bands at 5 k-points): 4.8 min on 32 vCPUs (AMD EPYC).", "Our DFT code, r²SCAN DFPT Γ-point phonons, permittivity and Born charges with their ground state (20 atoms, 40 k-points, further k-points of its own for the field's response): 4.8 min on 16 vCPUs (AMD EPYC).", "pydefect, finite-size charge corrections, 13 runs: 2 s each on 4 vCPUs, summing to 26 s.", "Its runs, timed or not, include those on the perfect crystal, and the semilocal search for the defect's structures."]}}